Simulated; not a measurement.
{"material": "amorphous SiO₂/largely crystalline HfO₂ with an oxide layer of 75% Ba and 25% Ca", "family": "dipole layers between amorphous silica and largely crystalline hafnia", "design": {"dopant": "Ca", "codopant": "Ba", "share": 75}, "added_cations_1e14_per_cm2": {"Ba": 5.44, "Ca": 1.81}, "method": "Learned potentials made this structure. NEP89 quenched the two films, and PET-MAD relaxed them, and then, with every mass set to 25 u, melted the middle of the stack at 5000 K, held it at 3200 K for 4.5 ps, cooled it to 1400 K in 9 ps and then to 100 K, and relaxed it. r²SCAN at 500 eV (PAW, Γ point, dipole correction) then relaxed it for up to 12 steps, towards 0.12 eV/Å. Atoms tagged 0 stayed where the potentials put them, and those tagged 2 moved as one body. The undoped stacks' and crystalline oxides' values were calculated beforehand in the DFT code, with the same PAW files. A threshold shift is the vacuum step of a blank, which is the same stack with a layer of HfO₂, less this stack's.", "check_against_measurements": "This method missed its check: for six elements, differences between mean shifts were 0.32 V off, where 0.25 was allowed and predicting no change gives 0.44. That supports a large change's direction, and not its size. The other quantities are unchecked. No measured shift was compared for Ba. No measured shift was compared for Ca.", "limits": "There is no silicon channel, gate metal or fixed charge, and the layer was put at the interface by hand. The potentials have no explicit long-range electrostatics. PET-MAD's energies favour large dipoles more than r²SCAN's do, so it probably exaggerates differences between layers. The slab's free faces can set its gap. The melt's height is fixed by an assumed volume for each oxide, which the added thickness mostly repeats.", "note": "This is one small glass. Its step scatters from glass to glass by 0.6 to 1.2 V, depending on the layer, so only the mean of many is a prediction. A state's shares are as the DFT code divides it among the atoms, and another division would give other shares.", "zero_of_the_shifts": "The blank only adds HfO₂ to HfO₂, which should shift nothing, yet its vacuum step lies 0.26 ± 0.05 V from that of the stack with no layer, for an unknown cause. So the zero of these shifts is unsure by about that much, and those from the blank were mostly more negative than the measured ones.", "threshold_shift_of_all_cells_V": {"mean": -1.33, "standard_error": 0.085, "cells": 128, "mean_from_the_stack_with_no_layer": -1.065}, "r2SCAN": {"vacuum_step_hafnia_less_silica_eV": -2.158, "slab_gap_eV": 2.886, "highest_filled_state_shares": {"O": 0.93, "Si": 0.07, "Hf": 0.0, "Ca": 0.0, "Ba": 0.0}, "lowest_empty_state_shares": {"O": 0.41, "Si": 0.0, "Hf": 0.58, "Ca": 0.0, "Ba": 0.01}, "threshold_shift_V": 0.235, "largest_force_left_eV_per_angstrom": 0.1, "dopants": {"Ba": {"effective_coordination_number": 5.22, "oxygen_bond_angstrom": 2.673, "share_of_its_oxygens_on_Si": 0.57, "share_of_its_oxygens_on_Hf": 0.52}, "Ca": {"effective_coordination_number": 4.68, "oxygen_bond_angstrom": 2.326, "share_of_its_oxygens_on_Si": 0.2, "share_of_its_oxygens_on_Hf": 0.8}}, "Si_O_Si_bridges": 43, "oxygens_on_one_Si": 10, "O_O_bonds": 0}, "structure_from_the_learned_potentials": {"cell_angstrom": [10.5, 10.5, 29.0], "elements": "O O O O O Si O Si O O O O Si O Si O Si O Si O O O O Si O Si Si Si O Si O O O Si O Si Si O Si Si O O Si O O Si O Si O O O O O O O Si Si O O O O Si O O O O O O Si O O Si O O O O Hf O Hf Hf Hf Hf O O O O O O O Hf O O O O O O Hf O Hf Hf O O O O O O Hf O O O O Hf O Hf O O O Hf O Hf O O O O Hf O O O O O Hf Hf Hf O O Hf Hf O O Hf O Hf Hf Hf Ca Ba Ba O O O Ba Ca Ba Ba O O O Ba O O", "tags": "1110100010101001100111111110100100011111110100100011001110100000010000101121112222212122212111212212111121221121212122222211221222121111121121121111111111111111", "positions_angstrom": [[3.749, 2.417, 9.468], [2.423, 7.776, 9.772], [5.962, 5.902, 11.139], [7.817, 4.798, 7.83], [10.315, 3.917, 11.968], [1.522, 1.25, 6.079], [5.402, 3.393, 7.573], [4.64, 0.647, 6.21], [2.613, 4.458, 14.243], [2.52, 8.545, 5.259], [4.105, 4.946, 9.581], [1.077, 5.396, 6.56], [4.153, 0.952, 9.176], [9.558, 6.74, 7.791], [8.636, 4.002, 6.674], [9.394, 1.03, 9.115], [2.637, 7.749, 11.372], [3.071, 0.876, 5.965], [10.462, 2.067, 8.433], [3.623, 9.021, 11.861], [1.379, 7.822, 12.311], [7.529, 6.94, 9.235], [3.751, 2.065, 13.775], [8.795, 4.143, 11.421], [10.493, 1.359, 11.489], [7.695, 9.287, 12.369], [5.042, 9.533, 11.254], [1.106, 8.886, 5.976], [8.261, 2.6, 10.922], [4.436, 5.568, 5.578], [0.708, 10.421, 5.516], [0.642, 2.947, 9.636], [4.964, 9.688, 5.577], [10.241, 6.297, 6.372], [1.336, 2.779, 5.474], [8.698, 2.757, 16.067], [4.468, 5.272, 11.086], [5.179, 0.182, 15.467], [3.14, 3.448, 13.138], [9.056, 1.199, 10.678], [3.479, 6.392, 11.736], [9.077, 5.082, 10.113], [2.011, 4.146, 6.106], [8.313, 10.435, 11.337], [1.316, 8.785, 7.603], [4.153, 4.334, 8.058], [2.131, 2.848, 12.005], [5.995, 3.208, 6.049], [0.04, 7.7, 5.594], [4.352, 5.691, 7.199], [7.806, 4.542, 12.568], [7.722, 7.809, 11.698], [7.597, 3.036, 5.943], [9.241, 5.176, 5.704], [3.01, 10.225, 9.164], [0.754, 2.832, 11.237], [6.705, 7.21, 10.557], [9.753, 3.099, 7.415], [5.597, 8.359, 10.286], [5.626, 4.54, 5.184], [3.855, 8.33, 7.498], [4.02, 8.399, 5.868], [4.667, 7.1, 5.132], [5.421, 1.825, 5.445], [1.115, 1.322, 7.624], [5.077, 0.448, 10.517], [2.792, 3.655, 7.459], [5.012, 0.698, 7.795], [2.661, 8.774, 8.52], [3.067, 4.83, 5.064], [4.407, 4.078, 12.226], [8.626, 5.834, 8.76], [2.801, 2.194, 16.627], [2.262, 0.345, 20.272], [2.314, 2.01, 23.935], [4.057, 5.31, 18.16], [3.947, 9.57, 19.751], [5.834, 5.662, 20.241], [7.563, 8.407, 23.508], [2.312, 5.821, 22.412], [0.563, 8.408, 23.51], [0.564, 3.157, 23.51], [7.564, 6.934, 22.12], [9.377, 0.305, 20.259], [0.562, 9.659, 21.925], [0.584, 0.102, 18.213], [0.564, 1.686, 22.12], [5.814, 7.262, 23.934], [0.564, 4.409, 21.927], [5.801, 6.611, 18.086], [9.311, 9.701, 23.881], [2.339, 8.311, 20.093], [2.313, 5.519, 20.252], [0.527, 5.43, 18.248], [9.312, 2.01, 23.934], [0.556, 2.758, 18.192], [4.064, 8.407, 23.511], [7.562, 1.684, 22.12], [2.167, 1.469, 18.458], [5.812, 5.821, 22.412], [7.08, 8.114, 18.558], [2.596, 3.028, 19.661], [5.855, 3.159, 19.584], [4.279, 7.909, 18.597], [2.313, 7.26, 23.936], [9.264, 8.284, 19.926], [5.812, 0.572, 22.409], [9.313, 7.26, 23.935], [5.773, 10.392, 20.25], [0.655, 7.914, 18.429], [4.061, 4.407, 21.929], [0.563, 9.346, 19.872], [7.562, 9.658, 21.924], [2.423, 6.81, 18.579], [4.061, 9.657, 21.926], [5.89, 6.84, 16.138], [2.31, 9.702, 23.884], [2.312, 0.572, 22.41], [0.563, 6.935, 22.121], [9.313, 0.572, 22.409], [5.813, 2.011, 23.934], [5.812, 4.453, 23.886], [8.167, 2.996, 17.68], [9.265, 2.982, 19.972], [7.563, 3.156, 23.51], [4.063, 1.685, 22.121], [9.341, 5.515, 20.246], [4.063, 6.934, 22.124], [7.561, 4.408, 21.927], [2.31, 4.452, 23.887], [7.629, 4.203, 19.733], [9.313, 5.821, 22.411], [7.625, 9.582, 19.804], [9.385, 1.292, 16.292], [7.73, 0.296, 18.236], [3.396, 0.801, 15.314], [4.2, 4.279, 19.874], [9.312, 4.45, 23.883], [8.502, 9.306, 13.723], [9.403, 1.485, 18.464], [5.813, 9.702, 23.883], [0.544, 4.146, 19.771], [9.332, 6.832, 18.464], [4.063, 3.156, 23.511], [0.724, 8.688, 16.427], [3.661, 6.988, 14.633], [7.325, 9.331, 16.073], [3.736, 0.212, 18.11], [2.116, 9.858, 15.022], [7.333, 2.779, 15.191], [5.793, 1.93, 17.364], [1.338, 4.23, 16.273], [6.312, 2.204, 12.911], [8.056, 5.711, 14.865], [7.627, 5.537, 18.196], [9.248, 7.493, 16.576], [6.106, 9.704, 12.52], [0.494, 9.899, 13.1], [2.206, 6.899, 16.565], [9.717, 3.926, 15.622]]}, "structure_after_r2SCAN": {"cell_angstrom": [10.5, 10.5, 29.0], "elements": "O O O O O Si O Si O O O O Si O Si O Si O Si O O O O Si O Si Si Si O Si O O O Si O Si Si O Si Si O O Si O O Si O Si O O O O O O O Si Si O O O O Si O O O O O O Si O O Si O O O O Hf O Hf Hf Hf Hf O O O O O O O Hf O O O O O O Hf O Hf Hf O O O O O O Hf O O O O Hf O Hf O O O Hf O Hf O O O O Hf O O O O O Hf Hf Hf O O Hf Hf O O Hf O Hf Hf Hf Ca Ba Ba O O O Ba Ca Ba Ba O O O Ba O O", "tags": "1110100010101001100111111110100100011111110100100011001110100000010000101121112222212122212111212212111121221121212122222211221222121111121121121111111111111111", "positions_angstrom": [[3.702, 2.393, 9.473], [2.445, 7.769, 9.778], [6.003, 5.912, 11.162], [7.817, 4.798, 7.83], [10.351, 3.906, 11.962], [1.522, 1.25, 6.079], [5.402, 3.393, 7.573], [4.64, 0.647, 6.21], [2.876, 4.353, 14.218], [2.52, 8.545, 5.259], [4.153, 4.939, 9.57], [1.077, 5.396, 6.56], [4.148, 0.943, 9.18], [9.558, 6.74, 7.791], [8.636, 4.002, 6.674], [9.418, 1.012, 9.101], [2.67, 7.719, 11.38], [3.071, 0.876, 5.965], [10.462, 2.067, 8.433], [3.686, 8.976, 11.861], [1.422, 7.808, 12.336], [7.542, 6.936, 9.237], [3.908, 1.942, 13.637], [8.833, 4.128, 11.396], [10.514, 1.343, 11.496], [7.773, 9.287, 12.336], [5.092, 9.528, 11.248], [1.106, 8.886, 5.976], [8.304, 2.586, 10.92], [4.436, 5.568, 5.578], [0.708, 10.421, 5.516], [0.65, 2.937, 9.638], [4.964, 9.688, 5.577], [10.241, 6.297, 6.372], [1.336, 2.779, 5.474], [9.097, 2.8, 16.1], [4.528, 5.252, 11.067], [5.672, 0.309, 15.269], [3.292, 3.349, 13.056], [9.088, 1.183, 10.66], [3.505, 6.342, 11.725], [9.099, 5.076, 10.103], [2.011, 4.146, 6.106], [8.317, 10.423, 11.268], [1.316, 8.785, 7.603], [4.153, 4.334, 8.058], [2.162, 2.822, 12.012], [5.995, 3.208, 6.049], [0.04, 7.7, 5.594], [4.352, 5.691, 7.199], [7.857, 4.52, 12.56], [7.775, 7.788, 11.714], [7.597, 3.036, 5.943], [9.241, 5.176, 5.704], [3.005, 10.218, 9.169], [0.787, 2.812, 11.235], [6.745, 7.216, 10.569], [9.753, 3.099, 7.415], [5.648, 8.362, 10.278], [5.626, 4.54, 5.184], [3.855, 8.33, 7.498], [4.02, 8.399, 5.868], [4.667, 7.1, 5.132], [5.421, 1.825, 5.445], [1.115, 1.322, 7.624], [5.088, 0.436, 10.505], [2.792, 3.655, 7.459], [5.012, 0.698, 7.795], [2.661, 8.774, 8.52], [3.067, 4.83, 5.064], [4.522, 4.012, 12.152], [8.626, 5.834, 8.76], [3.279, 2.068, 16.554], [2.762, 0.197, 20.188], [2.83, 1.834, 23.866], [4.575, 5.168, 18.096], [4.448, 9.424, 19.678], [6.34, 5.514, 20.173], [8.08, 8.232, 23.439], [2.828, 5.646, 22.344], [1.079, 8.233, 23.442], [1.08, 2.982, 23.441], [8.08, 6.759, 22.051], [9.891, 0.157, 20.185], [1.079, 9.484, 21.857], [1.062, -0.029, 18.115], [1.08, 1.51, 22.051], [6.33, 7.087, 23.865], [1.08, 4.234, 21.858], [6.297, 6.465, 18.016], [9.827, 9.526, 23.812], [2.842, 8.169, 20.029], [2.825, 5.364, 20.187], [1.03, 5.293, 18.202], [9.828, 1.834, 23.865], [1.062, 2.619, 18.156], [4.58, 8.232, 23.442], [8.078, 1.509, 22.051], [2.664, 1.318, 18.373], [6.329, 5.646, 22.343], [7.515, 8.001, 18.518], [3.152, 2.867, 19.558], [6.366, 3.016, 19.552], [4.78, 7.763, 18.549], [2.829, 7.085, 23.867], [9.76, 8.146, 19.83], [6.328, 0.396, 22.341], [9.829, 7.085, 23.866], [6.272, 10.259, 20.176], [1.17, 7.77, 18.371], [4.577, 4.232, 21.86], [1.062, 9.212, 19.79], [8.079, 9.483, 21.855], [2.938, 6.67, 18.531], [4.577, 9.482, 21.858], [6.356, 6.758, 16.074], [2.827, 9.527, 23.815], [2.828, 0.397, 22.342], [1.08, 6.76, 22.052], [9.829, 0.397, 22.34], [6.329, 1.836, 23.866], [6.328, 4.278, 23.817], [8.617, 2.923, 17.739], [9.786, 2.829, 19.945], [8.079, 2.981, 23.442], [4.579, 1.51, 22.052], [9.851, 5.367, 20.17], [4.579, 6.758, 22.055], [8.077, 4.233, 21.858], [2.826, 4.276, 23.818], [8.148, 4.058, 19.654], [9.83, 5.646, 22.342], [8.12, 9.447, 19.732], [9.787, 1.323, 16.233], [8.231, 0.163, 18.165], [3.808, 0.697, 15.209], [4.722, 4.136, 19.815], [9.829, 4.275, 23.815], [8.659, 9.362, 13.646], [9.893, 1.361, 18.406], [6.33, 9.527, 23.814], [1.053, 4.001, 19.714], [9.844, 6.692, 18.39], [4.579, 2.981, 23.442], [1.236, 8.5, 16.35], [4.085, 6.814, 14.531], [7.678, 9.191, 16.046], [4.222, 0.032, 18.009], [2.554, 9.721, 14.966], [7.711, 2.902, 15.269], [6.252, 1.799, 17.355], [1.788, 4.144, 16.253], [6.54, 2.167, 13.056], [8.52, 5.689, 14.742], [8.126, 5.435, 18.128], [9.721, 7.436, 16.53], [6.174, 9.68, 12.507], [0.728, 9.973, 13.146], [2.698, 6.728, 16.511], [10.126, 3.966, 15.695]]}, "run_times": ["melt and quench of 2 cells with the learned potential PET-MAD, 64 runs (160 atoms): 2,040 to 4,809 s each on 4 vCPUs (AMD EPYC, Intel Xeon).", "r²SCAN relaxation, 128 runs (160 atoms): 93 to 1,182 s each on 16 vCPUs (AMD EPYC, Intel Xeon).", "HSE06 single point, 4 runs (160 atoms): 399 to 710 s each on 16 vCPUs (AMD EPYC, Intel Xeon)."]}